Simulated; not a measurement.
{"film": "Ir", "face": "Ir(111)", "precursor": "Ir(cod)Cp", "co_reactants": ["HI", "H2"], "abbreviations": {"cod": "1,5-cyclooctadiene, C8H12", "CpH": "cyclopentadiene, C5H6", "Cp": "cyclopentadienyl, C5H5"}, "about": "A calculated cycle of thermal atomic layer deposition (ALD), in growth on one face of the film itself, so it says nothing of nucleation on another material. Its values are calculated, and use a measurement only where they say so. The precursor and the process may never have been tried, and volatility wasn't calculated. * marks an adsorbed species, (g) a gas and (s) a solid. Formulas show which atoms are joined, and no multiple bonds.", "caveat": "In rev-vdW-DF2's tests of this slab with Cl, CO and an adatom, a finer k-mesh than the energies' moved an energy of adsorption by up to 0.02 eV (1.0%), a wider cell (where the site was the same) by 0.05 eV (2.3%), and more held layers by 0.06 eV (2.9%), where the percentages are of those energies' mean size.", "series": ["Thermal ALD on Ir(111) with HI and then H2, in which the metal's precursor changes", "Thermal ALD on Ir(111) from Ir(cod)Cp, in which the co-reactant changes", "Thermal ALD from Ir(cod)Cp and HI and then H2, in which the film or its face changes"], "conditions": "Ir(cod)Cp at 10 Pa for 2 s, then HI at 100 Pa for 10 s, then H2 at 100 Pa for 10 s, each followed by 5 s in vacuum.", "method": {"slab": "The slab was cut from the crystal at rev-vdW-DF2's lattice (a = 3.859 Å), and is 11.1 Å thick, with its lowest 67% of atoms held.", "dft": "Plane-wave PAW DFT in our DFT code. Each adsorbed fragment and each step was calculated alone on a slab about 11 to 14 Å wide. Learned potentials proposed poses and paths, and rev-vdW-DF2 gave the structures and the adsorbates' harmonic vibrations. r²SCAN+rVV10, optB88-vdW and RPBE are single points on those. optB88-vdW is close kin to rev-vdW-DF2, so their agreement shows little. RPBE has no dispersion, and can leave a molecule unbound on those structures, which acts as a false barrier to its landing, so its kinetics means little for bulky precursors.", "network": "The steps were listed by rule: the loss of each ligand, the scissions of small fragments, chosen transfers of H and of ligands, and the ways to volatile products. A step outside that list may be faster. A metal complex or silane that any of our cycles doses is taken only in the pose in which it lands, even where a step makes it on the face. Some have a form that is lower by 0.2 to about 2 eV, so such a step can be far too slow. A larger ligand breaks down only by the one or two routes that a rough search with the learned potential PET-MAD found easiest, and takes H in one order. That choice matters: for one Ru precursor, adding other cycles' carbon fragments cut the growth 7 to 600 times, and the precursor's own deposition thousands of times.", "rates": "Harmonic transition-state theory, on the adsorbates' own modes less a saddle's lowest, with those under 50 cm⁻¹ raised to that, and ideal gases with their full entropy. There's no tunnelling, and equivalent paths count once. Diffusion and a molecule's landing in its adsorbed state are assumed to have no barrier. An atom joins or leaves a solid, with no barrier, as a bare adatom. On a flat face a lone one usually lies well above the solid, so the last ligand may leave more easily at a real step or island. A metal atom can also do so with one of the face's O, as at a kink, and in a further run with one halogen. Either can give etching, which may or may not be real. Where DFT's layers of a compound film's own elements, or of Al or Zn, gather into islands, atoms also pass straight between those and the solids, which can speed etching as well as growth, though a step's values are a lone adatom's. Other atoms first have to leave theirs.", "simulation": "Our own mean-field rate equations, with 15 sites a nm² and nothing fitted to measurements, ran from the clean face for up to 100 cycles. Residues can go on building up for thousands, so even a growth that isn't marked as still changing may later fall, or stop. By-products never return, one with a metal, Si or B but no C or H leaves no faster than its vapour pressure in that functional allows (where it isn't also a reactant, and the calculated solids and 100 Pa of O2 can make it up; RPBE's is often many powers of ten above the others', and can give false etching), and the face keeps its structure. In a cycle, residues stay on top and block the face, and a solid that their chemical potentials favour is only noted. The precursor was also run by itself, on the steps that all its cycles on this face share, and once more with its metal's carbides, nitrides, oxides and phosphides free to grow and one atomic layer of the film within reach. Any carbon of its own can also become graphite, with no barrier, in a third such run, and in no other. In those three its own O, and its N except on a nitride, are crowded as its other fragments are. No other solid has a surface of its own, so the model can miss the growth of an oxide that ends a real window. The cycles ended sooner only where they repeated exactly, or were very slow to integrate. Any others are marked as still changing if their deposit varied by over 5% plus 0.005 atoms a nm² in the last 30, unless they swing. A swing's mean can depend on the time steps. Bare foreign adatoms that are under 1e-20 a site name no solid, unless the face also holds islands of them, or bare carbon chains.", "crowding": "A fragment's binding weakens as in DFT's layers of it, or of one with the same two or more atoms other than H, and steeply beyond the densest, which a small cell can make too sharp for a large ligand. Any other, and NH3, is raised by the layer's spreading pressure times its van der Waals footprint, and if it's volatile by at most its binding. Any attraction in DFT's layers is left out, unless single atoms gather into islands. A gas with a calculated vapour pressure counts as volatile above 1e-4 Pa, a sharp switch that can itself start or stop the growth. Only this cycle's own layers lend their curves, so another cycle on this face may crowd the same fragment differently. A molecule that may lie on top of the layer takes almost no room, so one that evaporates slowly can pile up past a layer. A metal complex's saddle is raised as its reactants are, and any other by the mean of its two sides. There are no hydrogen bonds between unlike species, so NH3 and H2O are hindered too much. In 5678 of our rev-vdW-DF2 calculations of a fragment or a saddle in a layer of another, made after this rule was chosen, the mean rise was 0.52 eV, and 0.80 eV by this rule, whose mean error was 0.50 eV (77% of the rises' mean size). 40% of those layers were of O, CO, Cl or F, and 75% on pure metals. A full layer can jam, since a step's products need their whole size in it, which can give a false lack of growth. Growth can be very sensitive to those sizes: making one residue 7% smaller cut one cycle's a hundredfold, and giving fragments that differ only in H their own sizes, in place of one, moved some onsets by over 200 K, in several functionals alike. The model also assumes that H crowds only H, that bare metal atoms crowd only each other, that a co-reactant's own O, N, halogen, Si, B, Al or Zn species crowd only each other (but for O beside a halide or oxide precursor), and that all the rest crowd each other. In DFT's layers those groups do crowd each other. The assumption stands in for a real layer's defects and for reactions on top of it, so the groups' amounts can add up to more than a real face holds. One further run has a single group. Where a layer was calculated in two cells, and its lone fragment binds more strongly in the wider one than in the narrower, that gain is left out, as is any smaller repulsion."}, "checks_against_measurements": ["This model missed our pass mark against published processes (70% of each outcome right, and temperatures within 50 K, better than guessing their median and 75% in order). So did an earlier version, whose cases guided its changes. It ran at its own doses, on flat faces, and is fitted to no case, but wasn't built blind to any. Growth counted, self-limited or not, at any temperature that the paper tried, unless one foreign solid stayed favoured. The figures are rev-vdW-DF2's. Its new cases are too few for a pass. Of 6 processes that grew the metal, it grew it in 3, but all of those are just old cases with one more dose. In 6 that grew an oxide or a nitride, it grew no metal, but nothing else either. For 7 precursors, its temperatures of decomposition were a mean 219 K from the published ones (42% of the absolute temperature; +162 K with its sign), or 120 K (23%; +40 K) if their carbon can become graphite, against 85 K for guessing their median. Many of the published ones are only upper bounds, and one is disputed. On the old cases, which are no test of the changes, it grew the metal in 19 of the 24 that did (RPBE in 4, and rev-vdW-DF2 in 2 if every adsorbate crowds every other), and wrongly in 3 of the 11 that didn't. It was off by 78 K (16%; +58 K) in 18 lowest reported temperatures of growth, against 47 K for guessing, and by 267 K (50%; +255 K) in 8 of decomposition, or 126 K (24%; +37 K) with graphite, against 86 K. Temperatures outside 50 to 650 °C count as those ends, and without graphite 9 of the 15 precursors didn't decompose below 650 °C. Most of the processes that grew the metal burn the ligands of Ru, Rh or Ir, and none confirms the model's growth from a chloride, or of a silicide or an aluminide.", "Against the tabulated enthalpies of 26 whole reactions of 12 precursors (halides, carbonyls and RuO₄), for each molecule of precursor, the mean absolute error was 1.57 eV (47% of the mean size) in rev-vdW-DF2, 1.59 (47%) in r²SCAN+rVV10, 1.94 (57%) in optB88-vdW and 1.76 (52%) in RPBE. Every one was too far uphill in every method, so the methods' spread doesn't show this error. VASP repeated three of them in all but RPBE, and was a further 0.05 to 0.36 eV uphill (2% to 13% of the error). In rev-vdW-DF2, 93 differences between them of over 0.3 eV (5.1 on average) were 15% off, and 95% had the right sign. So rev-vdW-DF2 missed our pass mark (0.5 eV and 15%). For 3 that burn two precursors' ligands, the mean absolute error was 5.53 eV (8.9% of the mean size) in rev-vdW-DF2, 4.46 (7.1%) in r²SCAN+rVV10, 5.67 (9.1%) in optB88-vdW and 4.88 (7.8%) in RPBE. So rev-vdW-DF2 missed our pass mark (the same).", "Against 15 barriers of small molecules on Ru, Rh, Ir and NiAl, derived from measurements (three are those of functionals that match molecular beams, one of them RPBE), the mean absolute error was 0.41 eV (46% of the mean size) in rev-vdW-DF2, 0.50 (55%) in r²SCAN+rVV10, 0.35 (39%) in optB88-vdW and 0.16 (18%) in RPBE. On average rev-vdW-DF2 put the 7 from the gas 0.56 eV (77%) too low, the 5 splittings on the surface 0.29 eV (31%) too low and the 3 recombinations 0.28 eV (22%) too high. In rev-vdW-DF2, 29 differences between them of over 0.2 eV (0.87 on average) were 58% off, and 86% had the right sign. So rev-vdW-DF2 missed our pass mark (0.2 eV and 25%, with differences under 50% off and 85% right in sign). RPBE met it. Trends between faces are barely tested. No measured case had a halogen, a precursor or a large ligand, or was on Mo or a silicide.", "Against 9 binding energies of H, O and small molecules on Ru, Rh and Ir, derived from measurements, the mean absolute error was 0.33 eV (29% of the mean size) in rev-vdW-DF2, 0.49 (43%) in r²SCAN+rVV10, 0.33 (29%) in optB88-vdW and 0.29 (25%) in RPBE. In rev-vdW-DF2, all of them were too strong. RPBE's error is mostly that of NH₃ and two alkanes, which it binds too weakly or not at all. In rev-vdW-DF2, 7 differences between them of over 0.2 eV (0.61 on average) were 25% off, and 100% had the right sign. So rev-vdW-DF2 missed our pass mark (0.2 eV and 25%, with differences under 50% off and 85% right in sign). Trends between faces are barely tested. No measured case had a halogen, a precursor or a large ligand, or was on Mo or a compound."], "this_network": {"fragments": 74, "steps": {"with a saddle": 88, "with no saddle on their lowest proposed path": 1, "with an estimated top": 3, "dropped, since a fragment of theirs falls apart by itself": 2}, "layers": 10}, "how_steps_are_given": "Each functional's list is the reaction energy and the barrier (electronic, in eV), and log10 of the rate constant per second at 200, 300 and 400 °C. All are for the bare face, and count from reactants that lie apart, so crowding changes them. A rate is the constant times each reactant's coverage, and a landing's is for one site at its dose's pressure. The bonds and the prefactor are rev-vdW-DF2's, and the prefactor goes with the electronic barrier at 300 °C. The lists of fastest steps rank only scissions, chosen transfers and desorption, and not additions or most other reverse steps, which may be faster.", "cycle": {"simulation": "rev-vdW-DF2's at 375 °C", "outcome": "self-limited growth, with solid C favoured", "its last cycle's balance for each Ir atom, to two figures, without traces but with side reactions, which an endless supply of gas can make huge": "Ir(cod)Cp(g) + 730000 HI(g) → Ir(s) + C2H4(g) + 0.17 C2H2(g) + 370000 H2(g) + 370000 I2(g) + 11 CH4(g) + 46 I(g)", "doubt": "For its gases to leave at 375 °C, the model's crowding has to weaken their binding: I2's by at least 1.8 eV and I's by at least 1.1 eV. On a real face they may stay, or react in another way.", "route": "One closed route along that cycle's net flows, for one unit of Ir. Others run beside it, so its net reaction needn't be the balance. On balance this route takes up no HI.", "net": {"reaction": "Ir(cod)Cp(g) + 35/2 H2(g) → Ir(s) + 13 CH4(g)", "electronic energy, and free energy at 200, 300 and 400 °C with each gas at 1 bar, in eV": {"rev-vdW-DF2": [-14.33, -9.67, -9.22, -8.72], "r²SCAN+rVV10": [-16.05, -11.38, -10.94, -10.43], "optB88-vdW": [-14.33, -9.66, -9.21, -8.71], "RPBE": [-16.18, -11.52, -11.07, -10.56]}, "agreement": "The functionals agree on the sign at 300 °C, where they differ by up to 1.86 eV, or 18% of its mean size.", "by_other_methods": {"about": "Enthalpy at 298 K, partly from measurement. The gases and the solid's free atoms are in each method, in Gaussians, with rev-vdW-DF2's vibrations. The atoms condense by their elements' measured enthalpies of sublimation (CRC Handbook, 2000), and a compound forms from its elements in rev-vdW-DF2. It has no spin–orbit coupling, whose lowering of a heavy atom would put deposition further downhill. No rate or simulation uses it. Against the tabulated enthalpies of 12 reductions of gaseous halides and oxides by H₂, the mean absolute error was 0.46 eV (20% of the mean size) in ωB97M-V, 0.55 (23%) in ωB97M(2) and 0.35 (15%) in CCSD(T). So ωB97M-V missed our pass mark (0.5 eV and 15%). On the 26 reactions by which the slabs' methods were checked, the mean absolute error was 0.72 eV (21% of the mean size) in ωB97M-V, 0.85 (25%) in ωB97M(2) and 0.32 (9.4%) in CCSD(T). On the 3 that burn ligands, the mean absolute error was 1.68 eV (2.7% of the mean size) in ωB97M-V, 1.68 (2.7%) in ωB97M(2) and 0.32 (2.1%) in CCSD(T) (on the 1 that gave a value). No scored case had Rh or Ir.", "enthalpy_at_25_°C_eV": {"CCSD(T)": -12.25, "ωB97M-V": -12.94, "ωB97M(2)": -12.07}}}, "doses": [{"dose": "Ir(cod)Cp", "sum": "Ir(cod)Cp(g) → Ir(s) + CCHCHCHC* + 2 CCHCHC* + 5 H2(g)", "steps": [{"step": "Ir(cod)Cp(g) → Ir(cod)(Cp)*", "rev-vdW-DF2": [-1.22, 0.0, 3.6, 3.6, 3.5], "r²SCAN+rVV10": [-1.56, 0.0, 3.6, 3.6, 3.5], "optB88-vdW": [-1.28, 0.0, 3.6, 3.6, 3.5], "RPBE": [0.5, 0.5, -6.6, -5.7, -4.9]}, {"step": "Ir(cod)(Cp)* → Ir(cyclo[CCHCHCHCH])(cod)* + H*", "rev-vdW-DF2": [-2.82, 0.0, 12.9, 12.8, 12.8], "r²SCAN+rVV10": [-3.14, 0.0, 13.0, 12.9, 12.9], "optB88-vdW": [-2.65, 0.01, 12.8, 12.8, 12.8], "RPBE": [-1.84, 0.04, 12.5, 12.5, 12.6], "bonds_at_the_saddle": "C–H 1.34 Å", "log10_prefactor": 12.9}, {"step": "Ir(cyclo[CCHCHCHCH])(cod)* → Ir(cod)* + cyclo[CCHCHCHCH]*", "rev-vdW-DF2": [0.53, 0.65, 6.7, 7.9, 8.7], "r²SCAN+rVV10": [0.52, 0.68, 6.4, 7.7, 8.5], "optB88-vdW": [0.52, 0.54, 7.9, 8.8, 9.5], "RPBE": [0.31, 0.46, 8.7, 9.6, 10.1], "bonds_at_the_saddle": "Ir–C 2.81 Å", "log10_prefactor": 13.6}, {"step": "Ir(cod)* → Ir(cyclo[CCH2CH2CHCHCH2CH2CH])* + H*", "rev-vdW-DF2": [-0.17, 0.68, 6.3, 7.3, 8.0], "r²SCAN+rVV10": [-0.32, 0.57, 7.5, 8.2, 8.8], "optB88-vdW": [-0.05, 0.84, 4.6, 5.8, 6.7], "RPBE": [0.31, 1.16, 1.1, 3.0, 4.3], "bonds_at_the_saddle": "C–H 1.44 Å", "log10_prefactor": 13.2}, {"step": "Ir(cyclo[CCH2CH2CHCHCH2CH2CH])* → Ir* + cyclo[CCH2CH2CHCHCH2CH2CH]*", "note": "Its top is the highest of several saddles.", "rev-vdW-DF2": [1.13, 1.83, -5.1, -1.8, 0.5], "r²SCAN+rVV10": [1.2, 1.95, -6.4, -2.9, -0.4], "optB88-vdW": [1.15, 1.72, -4.0, -0.9, 1.3], "RPBE": [1.54, 1.99, -6.8, -3.2, -0.7], "bonds_at_the_saddle": "Ir–C 2.68 Å", "log10_prefactor": 14.2}, {"step": "cyclo[CCH2CH2CHCHCH2CH2CH]* → cyclo[CCH2CH2CHCCH2CH2CH]* + H*", "rev-vdW-DF2": [-0.47, 0.14, 12.6, 12.7, 12.7], "r²SCAN+rVV10": [-0.57, 0.07, 13.0, 13.1, 13.1], "optB88-vdW": [-0.37, 0.25, 11.4, 11.7, 11.8], "RPBE": [-0.28, 0.3, 10.9, 11.2, 11.5], "bonds_at_the_saddle": "C–H 1.40 Å", "log10_prefactor": 13.9}, {"step": "cyclo[CCH2CH2CHCCH2CH2CH]* → cyclo[CCH2CH2CHCCHCH2CH]* + H*", "rev-vdW-DF2": [-0.38, 0.32, 10.5, 11.0, 11.3], "r²SCAN+rVV10": [-0.43, 0.3, 10.7, 11.1, 11.4], "optB88-vdW": [-0.33, 0.41, 9.6, 10.2, 10.7], "RPBE": [-0.3, 0.4, 9.7, 10.3, 10.7], "bonds_at_the_saddle": "C–H 1.51 Å", "log10_prefactor": 13.8}, {"step": "cyclo[CCH2CH2CHCCHCH2CH]* → cyclo[CCCH2CH2CCHCH2CH]* + H*", "rev-vdW-DF2": [-0.29, 0.32, 10.6, 11.1, 11.4], "r²SCAN+rVV10": [-0.42, 0.21, 11.7, 12.0, 12.2], "optB88-vdW": [-0.24, 0.41, 9.7, 10.3, 10.8], "RPBE": [-0.27, 10.2, 10.8, 11.2], "bonds_at_the_saddle": "C–H 1.46 Å", "log10_prefactor": 13.9}, {"step": "cyclo[CCCH2CH2CCHCH2CH]* → cyclo[CCCH2CH2CCCH2CH]* + H*", "rev-vdW-DF2": [-0.07, 0.69, 6.9, 8.0, 8.8], "r²SCAN+rVV10": [-0.18, 0.62, 7.6, 8.6, 9.3], "optB88-vdW": [-0.02, 0.77, 6.0, 7.3, 8.2], "RPBE": [-0.04, 0.74, 6.3, 7.5, 8.4], "bonds_at_the_saddle": "C–H 1.39 Å", "log10_prefactor": 14.0}, {"step": "cyclo[CCCH2CH2CCCH2CH]* → CCH2CH2CCCH2CHC*", "rev-vdW-DF2": [-0.8, 1.03, 2.8, 4.6, 5.9], "r²SCAN+rVV10": [-0.93, 1.01, 2.9, 4.7, 6.0], "optB88-vdW": [-0.78, 1.07, 2.3, 4.3, 5.6], "RPBE": [-0.93, 1.03, 2.8, 4.6, 5.9], "bonds_at_the_saddle": "C–C 1.93 Å", "log10_prefactor": 13.6}, {"step": "CCH2CH2CCCH2CHC* → CCH2CH2CCCHCHC* + H*", "rev-vdW-DF2": [0.07, 1.09, 3.6, 5.4, 6.6], "r²SCAN+rVV10": [0.11, 1.2, 2.4, 4.3, 5.7], "optB88-vdW": [0.02, 1.11, 3.4, 5.1, 6.4], "RPBE": [0.02, 1.12, 3.2, 5.0, 6.3], "bonds_at_the_saddle": "C–H 1.46 Å", "log10_prefactor": 14.9}, {"step": "CCH2CH2CCCHCHC* → CCH2CH2C* + CCHCHC*", "rev-vdW-DF2": [-0.35, 1.54, -2.4, 0.3, 2.3], "r²SCAN+rVV10": [-0.51, 1.61, -3.2, -0.3, 1.7], "optB88-vdW": [-0.17, 1.6, -3.1, -0.3, 1.8], "RPBE": [-0.23, 1.59, -3.0, -0.1, 1.9], "bonds_at_the_saddle": "C–C 1.94 Å", "log10_prefactor": 13.9}, {"step": "cyclo[CCHCHCHCH]* → CHCHCHCHC*", "rev-vdW-DF2": [-0.77, 0.88, 4.1, 5.6, 6.8], "r²SCAN+rVV10": [-0.87, 0.86, 4.3, 5.9, 7.0], "optB88-vdW": [-0.73, 0.92, 3.6, 5.3, 6.5], "RPBE": [-0.75, 0.9, 3.9, 5.5, 6.7], "bonds_at_the_saddle": "C–C 2.00 Å", "log10_prefactor": 13.4}, {"step": "CHCHCHCHC* → CCHCHCHC* + H*", "rev-vdW-DF2": [-0.17, 0.52, 9.1, 9.9, 10.5], "r²SCAN+rVV10": [-0.21, 0.49, 9.4, 10.2, 10.7], "optB88-vdW": [-0.2, 0.55, 8.8, 9.7, 10.3], "RPBE": [-0.25, 0.49, 9.4, 10.1, 10.7], "bonds_at_the_saddle": "C–H 1.32 Å", "log10_prefactor": 14.4}, {"step": "CCH2CH2C* → CCH2CHC* + H*", "rev-vdW-DF2": [0.28, 0.99, 3.7, 5.4, 6.5], "r²SCAN+rVV10": [0.16, 0.93, 4.4, 5.9, 6.9], "optB88-vdW": [0.35, 1.08, 2.8, 4.6, 5.9], "RPBE": [0.43, 1.15, 2.1, 4.0, 5.3], "bonds_at_the_saddle": "C–H 1.63 Å", "log10_prefactor": 14.1}, {"step": "CCH2CHC* → CCHCHC* + H*", "rev-vdW-DF2": [-0.14, 0.8, 5.8, 7.1, 8.0], "r²SCAN+rVV10": [-0.23, 0.75, 6.4, 7.6, 8.4], "optB88-vdW": [-0.08, 0.9, 4.8, 6.2, 7.3], "RPBE": [-0.02, 0.93, 4.5, 6.0, 7.0], "bonds_at_the_saddle": "C–H 1.47 Å", "log10_prefactor": 14.1}, {"step": "2 H* → H2*", "times": "5", "rev-vdW-DF2": [0.96, 1.01, 4.0, 6.0, 7.3], "r²SCAN+rVV10": [1.18, 1.19, 2.2, 4.4, 6.0], "optB88-vdW": [0.88, 0.95, 4.7, 6.5, 7.8], "RPBE": [0.77, 0.93, 4.9, 6.7, 7.9], "bonds_at_the_saddle": "H–H 0.76 Å", "log10_prefactor": 14.9}, {"step": "H2* → H2(g)", "times": "5", "rev-vdW-DF2": [0.05, 0.05, 11.1, 11.0, 11.0], "r²SCAN+rVV10": [0.06, 0.06, 11.0, 10.9, 10.9], "optB88-vdW": [0.06, 0.06, 11.0, 10.9, 10.9], "RPBE": [-0.02, 0.0, 11.8, 11.6, 11.5], "log10_prefactor": 11.4}, {"step": "Ir* → Ir(s)", "reaction_energy_eV": {"rev-vdW-DF2": -1.83, "r²SCAN+rVV10": -1.93, "optB88-vdW": -1.73, "RPBE": -1.72}}]}, {"dose": "H2", "sum": "CCHCHCHC* + 2 CCHCHC* + 45/2 H2(g) → 13 CH4(g)", "steps": [{"step": "H2(g) → H2*", "times": "45/2", "rev-vdW-DF2": [-0.05, 0.0, 5.8, 5.7, 5.7], "r²SCAN+rVV10": [-0.06, 0.0, 5.8, 5.7, 5.7], "optB88-vdW": [-0.06, 0.0, 5.8, 5.7, 5.7], "RPBE": [0.02, 0.02, 5.8, 5.7, 5.7]}, {"step": "H2* → 2 H*", "times": "45/2", "rev-vdW-DF2": [-0.96, 0.06, 10.7, 10.8, 10.9], "r²SCAN+rVV10": [-1.18, 0.0, 11.3, 11.3, 11.3], "optB88-vdW": [-0.88, 0.07, 10.6, 10.7, 10.8], "RPBE": [-0.77, 0.16, 9.6, 9.9, 10.1], "bonds_at_the_saddle": "H–H 0.76 Å", "log10_prefactor": 11.3}, {"step": "CCHCHCHC* + H* → CHCHCHCHC*", "rev-vdW-DF2": [0.17, 0.69, 4.9, 6.2, 7.1], "r²SCAN+rVV10": [0.21, 0.7, 4.9, 6.1, 7.0], "optB88-vdW": [0.2, 0.75, 4.3, 5.7, 6.7], "RPBE": [0.25, 0.75, 4.3, 5.7, 6.7], "bonds_at_the_saddle": "C–H 1.32 Å", "log10_prefactor": 12.3}, {"step": "CHCHCHCHC* → CHCHCHC* + CH*", "rev-vdW-DF2": [-0.05, 1.13, 2.0, 4.0, 5.5], "r²SCAN+rVV10": [-0.13, 1.17, 1.5, 3.6, 5.1], "optB88-vdW": [0.01, 1.12, 2.1, 4.1, 5.5], "RPBE": [-0.06, 1.06, 2.8, 4.7, 6.0], "bonds_at_the_saddle": "C–C 1.88 Å", "log10_prefactor": 14.0}, {"step": "CCHCHC* + H* → CHCHCHC*", "times": "2", "rev-vdW-DF2": [0.28, 0.6, 6.7, 7.8, 8.5], "r²SCAN+rVV10": [0.63, 6.4, 7.5, 8.3], "optB88-vdW": [0.21, 0.64, 6.3, 7.4, 8.2], "RPBE": [0.22, 0.61, 6.5, 7.7, 8.4], "bonds_at_the_saddle": "C–H 1.46 Å", "log10_prefactor": 13.0}, {"step": "CHCHCHC* → CHCHC* + CH*", "times": "3", "rev-vdW-DF2": [-0.22, 0.89, 4.4, 6.0, 7.1], "r²SCAN+rVV10": [-0.3, 0.92, 4.0, 5.7, 6.8], "optB88-vdW": [-0.18, 0.94, 3.8, 5.5, 6.7], "RPBE": [-0.19, 0.93, 3.9, 5.6, 6.7], "bonds_at_the_saddle": "C–C 1.95 Å", "log10_prefactor": 13.7}, {"step": "CHCHC* → CHC* + CH*", "times": "3", "rev-vdW-DF2": [0.0, 1.27, 0.6, 2.9, 4.5], "r²SCAN+rVV10": [-0.08, 1.32, 0.2, 2.5, 4.1], "optB88-vdW": [0.05, 1.3, 0.4, 2.7, 4.3], "RPBE": [0.01, 1.29, 0.5, 2.8, 4.4], "bonds_at_the_saddle": "C–C 2.00 Å", "log10_prefactor": 14.1}, {"step": "CHC* + H* → C2H2*", "times": "3", "rev-vdW-DF2": [-0.56, 0.78, 5.0, 6.4, 7.4], "r²SCAN+rVV10": [-0.46, 0.82, 4.5, 6.0, 7.1], "optB88-vdW": [-0.61, 0.83, 4.4, 5.9, 7.0], "RPBE": [-0.61, 0.81, 4.7, 6.1, 7.1], "bonds_at_the_saddle": "C–H 1.48 Å", "log10_prefactor": 13.2}, {"step": "C2H2* → 2 CH*", "times": "3", "rev-vdW-DF2": [-0.63, 0.63, 6.7, 7.7, 8.5], "r²SCAN+rVV10": [-0.71, 0.61, 6.9, 7.9, 8.7], "optB88-vdW": [-0.56, 0.67, 6.2, 7.4, 8.2], "RPBE": [-0.58, 0.66, 6.4, 7.5, 8.3], "bonds_at_the_saddle": "C–C 2.33 Å", "log10_prefactor": 13.3}, {"step": "CH* + H* → CH2*", "times": "13", "rev-vdW-DF2": [0.74, 0.82, 3.5, 5.1, 6.3], "r²SCAN+rVV10": [0.85, 0.91, 2.5, 4.3, 5.6], "optB88-vdW": [0.67, 0.78, 3.9, 5.5, 6.5], "RPBE": [0.67, 0.77, 4.0, 5.5, 6.6], "bonds_at_the_saddle": "C–H 1.13 Å", "log10_prefactor": 12.3}, {"step": "CH2* + H* → CH3*", "times": "13", "rev-vdW-DF2": [0.09, 0.4, 8.4, 9.2, 9.7], "r²SCAN+rVV10": [0.17, 0.41, 8.4, 9.1, 9.7], "optB88-vdW": [0.0, 0.43, 8.1, 8.9, 9.5], "RPBE": [-0.06, 0.39, 8.6, 9.3, 9.8], "bonds_at_the_saddle": "C–H 1.51 Å", "log10_prefactor": 12.7}, {"step": "CH3* + H* → CH4*", "times": "13", "rev-vdW-DF2": [0.13, 0.71, 5.5, 6.8, 7.7], "r²SCAN+rVV10": [0.25, 0.75, 5.1, 6.5, 7.4], "optB88-vdW": [0.08, 0.77, 4.9, 6.3, 7.3], "RPBE": [-0.22, 0.69, 5.7, 7.0, 7.9], "bonds_at_the_saddle": "C–H 1.51 Å", "log10_prefactor": 13.0}, {"step": "CH4* → CH4(g)", "times": "13", "rev-vdW-DF2": [0.14, 0.14, 11.4, 11.5, 11.5], "r²SCAN+rVV10": [0.19, 0.19, 10.9, 11.0, 11.1], "optB88-vdW": [0.18, 0.18, 11.0, 11.1, 11.2], "RPBE": [-0.09, 0.0, 13.0, 13.1, 13.1], "log10_prefactor": 12.7}]}]}, "competing_reactions": {"fastest_steps_of_each_reactant_and_ligand": {"Ir(cod)(Cp)*": [{"step": "Ir(cod)(Cp)* → Ir(cyclo[CCHCHCHCH])(cod)* + H*", "values": "as above"}, {"step": "Ir(cod)(Cp)* → Ir(cyclo[CCH2CH2CHCHCH2CH2CH])(Cp)* + H*", "rev-vdW-DF2": [-2.67, 9.7, 10.1, 10.4], "r²SCAN+rVV10": [-3.0, 0.2, 11.5, 11.6, 11.6], "optB88-vdW": [-2.5, 0.62, 7.0, 7.9, 8.5], "RPBE": [-1.42, 1.46, -2.0, 0.5, 2.2], "bonds_at_the_saddle": "C–H 1.35 Å", "log10_prefactor": 13.3}, {"step": "Ir(cod)(Cp)* → Ir(cod)Cp(g)", "rev-vdW-DF2": [1.22, 1.22, 4.9, 7.2, 8.8], "r²SCAN+rVV10": [1.56, 1.56, 1.3, 4.2, 6.2], "optB88-vdW": [1.28, 1.28, 4.2, 6.6, 8.3], "RPBE": [-0.5, 0.0, 13.0, 13.1, 13.1], "log10_prefactor": 17.9}], "HI*": [{"step": "HI* → H* + I*, with no saddle by assumption", "note": "Many starts of HI* fell apart as they relaxed on the learned potential PET-MAD, so the simulation lets it split and rejoin with no saddle, beside any path that has one. DFT didn't test that.", "reaction_energy_eV": {"rev-vdW-DF2": -1.79, "r²SCAN+rVV10": -2.01, "optB88-vdW": -1.71, "RPBE": -1.63}}, {"step": "HI* → HI(g)", "rev-vdW-DF2": [0.71, 0.71, 7.5, 8.7, 9.5], "r²SCAN+rVV10": [0.86, 0.86, 5.9, 7.3, 8.3], "optB88-vdW": [0.7, 0.7, 7.6, 8.8, 9.5], "RPBE": [0.08, 0.08, 13.0, 13.1, 13.1], "log10_prefactor": 14.9}], "H2*": [{"step": "H2* → H2(g)", "values": "as above"}, {"step": "H2* → 2 H*", "values": "as above"}], "cod*": [{"step": "cod* → cyclo[CCH2CH2CHCHCH2CH2CH]* + H*", "rev-vdW-DF2": [-0.43, 0.13, 12.6, 12.6, 12.6], "r²SCAN+rVV10": [-0.46, 0.09, 13.0, 12.9, 12.9], "optB88-vdW": [-0.35, 0.25, 11.3, 11.5, 11.7], "RPBE": [-0.35, 0.22, 11.5, 11.8, 11.9], "bonds_at_the_saddle": "C–H 1.46 Å", "log10_prefactor": 13.7}, {"step": "cod* → cod(g)", "rev-vdW-DF2": [2.07, 2.07, -2.9, 0.9, 3.6], "r²SCAN+rVV10": [2.54, 2.54, -7.9, -3.2, 0.1], "optB88-vdW": [1.95, 1.95, -1.6, 2.0, 4.5], "RPBE": [-0.05, 0.0, 13.0, 13.1, 13.1], "log10_prefactor": 19.2}], "(Cp)*": [{"step": "(Cp)* → cyclo[CCHCHCHCH]* + H*", "rev-vdW-DF2": [0.6, 1.15, 2.8, 4.7, 6.0], "r²SCAN+rVV10": [0.56, 1.15, 2.8, 4.7, 6.0], "optB88-vdW": [0.66, 1.21, 2.1, 4.1, 5.6], "RPBE": [0.68, 1.21, 2.2, 4.2, 5.6], "bonds_at_the_saddle": "C–H 1.57 Å", "log10_prefactor": 14.8}, {"step": "(Cp)* → CHCHCHCHCH*", "rev-vdW-DF2": [0.11, 1.13, 1.6, 3.7, 5.1], "r²SCAN+rVV10": [0.09, 1.17, 1.3, 3.4, 4.8], "optB88-vdW": [0.15, 1.19, 1.0, 3.2, 4.7], "RPBE": [0.19, 1.21, 0.9, 3.0, 4.5], "bonds_at_the_saddle": "C–C 2.02 Å", "log10_prefactor": 13.6}]}, "the_precursor_alone": {"about": "One dose and purge of the precursor on the clean face at 400 °C, in rev-vdW-DF2's simulation.", "gases_given_off_less_taken_up_per_nm2": {"H2(g)": 7.1, "Ir(cod)Cp(g)": -1.4}, "left_on_each_nm2": {"CCHCHC*": 2.6, "CCHCHCHC*": 1.4, "CCH2CH2CCCHCHC*": 0.14}, "one_of_its_routes": "Ir(cod)Cp(g) → Ir(s) + CCHCHCHC* + 2 CCHCHC* + 5 H2(g)", "steps": [{"step": "Ir(cod)Cp(g) → Ir(cod)(Cp)*", "values": "as above"}, {"step": "Ir(cod)(Cp)* → Ir(cyclo[CCHCHCHCH])(cod)* + H*", "values": "as above"}, {"step": "Ir(cyclo[CCHCHCHCH])(cod)* → Ir(cod)* + cyclo[CCHCHCHCH]*", "values": "as above"}, {"step": "Ir(cod)* → Ir(cyclo[CCH2CH2CHCHCH2CH2CH])* + H*", "values": "as above"}, {"step": "Ir(cyclo[CCH2CH2CHCHCH2CH2CH])* → Ir* + cyclo[CCH2CH2CHCHCH2CH2CH]*", "values": "as above"}, {"step": "cyclo[CCH2CH2CHCHCH2CH2CH]* → cyclo[CCH2CH2CHCCH2CH2CH]* + H*", "values": "as above"}, {"step": "cyclo[CCH2CH2CHCCH2CH2CH]* → cyclo[CCH2CH2CHCCHCH2CH]* + H*", "values": "as above"}, {"step": "cyclo[CCH2CH2CHCCHCH2CH]* → cyclo[CCCH2CH2CCHCH2CH]* + H*", "values": "as above"}, {"step": "cyclo[CCCH2CH2CCHCH2CH]* → cyclo[CCCH2CH2CCCH2CH]* + H*", "values": "as above"}, {"step": "cyclo[CCCH2CH2CCCH2CH]* → CCH2CH2CCCH2CHC*", "values": "as above"}, {"step": "CCH2CH2CCCH2CHC* → CCH2CH2CCCHCHC* + H*", "values": "as above"}, {"step": "CCH2CH2CCCHCHC* → CCH2CH2C* + CCHCHC*", "values": "as above"}, {"step": "cyclo[CCHCHCHCH]* → CHCHCHCHC*", "values": "as above"}, {"step": "CHCHCHCHC* → CCHCHCHC* + H*", "values": "as above"}, {"step": "CCH2CH2C* → CCH2CHC* + H*", "values": "as above"}, {"step": "CCH2CHC* → CCHCHC* + H*", "values": "as above"}, {"step": "2 H* → H2*", "times": "5", "values": "as above"}, {"step": "H2* → H2(g)", "times": "5", "values": "as above"}, {"step": "Ir* → Ir(s)", "values": "as above"}]}, "by_thermodynamics": {"about": "Each reactant's most favourable overall reaction by itself or with the film, whatever its rate, among the calculated solids and this network's gases, by rev-vdW-DF2's free energy at 300 °C.", "Ir(cod)Cp": {"reaction": "Ir(cod)Cp(g) → Ir(s) + 35/4 C(s) + 17/4 CH4(g)", "electronic energy, and free energy at 200, 300 and 400 °C with each gas at 1 bar, in eV": {"rev-vdW-DF2": [-5.72, -8.02, -8.45, -8.87], "r²SCAN+rVV10": [-5.9, -8.21, -8.64, -9.05], "optB88-vdW": [-5.9, -8.2, -8.63, -9.05], "RPBE": [-4.98, -7.28, -7.71, -8.12]}, "agreement": "The functionals agree on the sign at 300 °C, where they differ by up to 0.93 eV, or 11% of its mean size."}, "HI": "none", "H2": "none"}, "decomposition_in_the_gas": {"method": "Single points in Gaussian bases in our DFT code, on PBE0-D3(BJ) structures, for the single steps that a search with the learned potential OrbMol-v2 found likeliest. Saddles have transition-state theory's rates, and bonds that break without one a ceiling, from rejoining at every collision. The rates are for 10 Pa of the vapour in 100 Pa of N2, and are forward ones alone, so less is lost where the products rejoin. Surfaces, chains and routes of several steps aren't counted, and can be far faster. Against 5 measured rates of silanes' and aluminium alkyls' eliminations at high pressure, the rates were off by a mean factor of 18.1 in ωB97M-V, 19.8 in PBE0-D3(BJ) and 86.0 in r²SCAN-D4. As free-energy barriers, in ωB97M-V, 8 differences between them of over 0.2 eV (0.68 on average) were 29% off, and 100% had the right sign. So ωB97M-V missed our pass mark (tenfold, with differences under 50% off and 85% right in sign). No transition metal's rate was checked, nor the slowing at low pressure. These rates aren't in the simulation.", "Ir(cod)Cp": {"fastest_at_400_°C": "Ir(cod)Cp → Ir(cyclo[CH2CH2CHCHCH2CHCHCH])Cp + H", "doubts": ["A cyclic diene can pass its hydrogens to the metal and on to another ligand, or lose them as H2, in several steps, which the total lacks."], "log10 of a ceiling on the calculated channels' forward rate per second at 200, 300 and 400 °C": {"ωB97M-V": [-25.0, -17.6, -12.3], "PBE0-D3(BJ)": [-23.2, -16.1, -11.0], "r²SCAN-D4": [-22.3, -15.3, -10.4], "ωB97M(2)": [-25.1, -17.7, -12.4]}}, "HI": {"fastest_at_400_°C": "HI → H + I", "log10 of a ceiling on the calculated channels' forward rate per second at 200, 300 and 400 °C": {"ωB97M-V": [-24.1, -18.8, -15.0], "PBE0-D3(BJ)": [-24.3, -18.9, -15.1], "r²SCAN-D4": [-24.6, -19.2, -15.3], "ωB97M(2)": [-24.9, -19.4, -15.6], "CCSD(T)": [-25.1, -19.6, -15.7]}}, "H2": {"fastest_at_400_°C": "H2 → 2 H", "log10 of a ceiling on the calculated channels' forward rate per second at 200, 300 and 400 °C": {"ωB97M-V": [-39.8, -31.6, -25.8], "PBE0-D3(BJ)": [-38.0, -30.1, -24.5], "r²SCAN-D4": [-39.4, -31.3, -25.6], "ωB97M(2)": [-39.8, -31.6, -25.8], "CCSD(T)": [-40.2, -31.9, -26.1]}}}}, "simulated_growth": {"about": "Simulated every 25 °C. Growth is the metal's atoms a nm² in the last cycle, and counts from 0.15. It's unlimited, as in chemical vapour deposition, if it's over 30 or if a dose of the precursor by itself still deposits over a quarter as much after 200 to 1,900 s of it, on the shared steps, which lack any traps or routes that this cycle's add. That deposit may then still be changing, by tenfold or more. What one reactant deposits otherwise is named at about that share, and etching is a net loss of the metal. Such rates assume an endless supply of gas. Self-limited growth needn't be saturated, since the cycle may clear the residues that stop a reactant by itself. A window is where growth is self-limited, the metal's share of the deposit is within 9 at.% of the film's, the precursor doesn't go on depositing with its residues, and no foreign solid is named. One is named only if it's favoured at the end of every dose (in unlimited growth, of the precursor's), among the elements and the incomplete set of compounds, nearly all binary, that were calculated. The face also has to hold over one atom a nm² of each of its foreign elements, even if only in whole ligands, so a solid may be favoured within a window too. Of several, the one that gains most for each of its atoms is named, though another may be more stable. Where the cycles swing, and no solid passes that test in all of them, one that passes it in over half of them is named. All four functionals put every checked deposition from a halide, a carbonyl or RuO4 too far uphill, by about half of its enthalpy's mean size, so a lack of growth, or etching, may be false even where they agree.", "doubt": "The precursor's carbon has no sink in the model's main runs, so any that stays shuts the face, and limits the growth by assumption. A lack of deposition by the precursor alone, or a window's upper end, is therefore no sign that it's stable. In the other limit, if its carbon can also become graphite with no barrier, which may be too easy, the precursor alone first goes on depositing at 450 °C in rev-vdW-DF2. Only bare C atoms and chains become graphite, so any other fragments can jam the face, and delay that by over 100 K. At 375 °C in r²SCAN+rVV10 the cycles don't settle, but swing, and their mean is given. Such swings need the model's uniform layer, and may not be real.", "rev-vdW-DF2": {"outcomes": {"50 to 225 °C": "no growth of Ir", "250 to 325 °C": "no growth of Ir, with solid C favoured", "350 to 650 °C": "self-limited growth, with solid C favoured"}, "°C": [100, 150, 200, 250, 300, 350, 400], "Ir in a cycle": [0, 0, 0, 0.019, 0.077, 0.23, 0.9], "Ir from the precursor alone, with no sink for its carbon": [0, 0, 0, 0.0053, 0.0059, 0, 0], "Ir from the precursor alone, if its residues can form solids, and its carbon graphite, with no barrier": [0, 0, 0, 0.0053, 0.0059, 0, 0], "C left in broken ligands by its first dose": [8.3, 8.4, 8.6, 11, 17, 19, 19], "at_325_°C_where_the_cycles_give_no_growth": {"left_on_each_nm2": {"I*": 3.9, "CCHCHC*": 3.8, "C*": 0.42}, "most_limiting_step": "CH3* + H* → CH4*, in the dose and purge of H2. Its barrier on the bare face is 0.71 eV. Made ten times faster both ways, it raises the growth a few cycles later from 0.14 to 1.1, the most of 30 tried that pile up no residue. Over the last 20 of 200 more cycles the mean growth is 1.1 with that haste, and 0.14 without."}}, "r²SCAN+rVV10": {"outcomes": {"50 to 300 °C": "no growth of Ir", "325 to 650 °C": "self-limited growth"}, "°C": [100, 150, 200, 250, 300, 350, 400], "Ir in a cycle": [0, 0, 0, 0, 0.14, 0.89, 1.3], "Ir from the precursor alone, with no sink for its carbon": [0, 0, 0, 0, 0.0072, 0, 0], "Ir from the precursor alone, if its residues can form solids, and its carbon graphite, with no barrier": [0, 0, 0, 0, 0.0072, 0, 0], "where_the_layer_swings_from_cycle_to_cycle_so_that_the_last_ones'_mean_is_given": "375 °C", "C left in broken ligands by its first dose": [8.4, 8.5, 8.6, 11, 19, 20, 20], "at_300_°C_where_the_cycles_give_no_growth": {"left_on_each_nm2": {"I*": 4.6, "Ir(cyclo[CCH2CH2CHCHCH2CH2CH])*": 2.0, "C*": 0.31, "CCHCHC*": 0.089}, "most_limiting_step": "Ir(cyclo[CCH2CH2CHCHCH2CH2CH])* → Ir* + cyclo[CCH2CH2CHCHCH2CH2CH]*, in the dose and purge of HI. Its barrier on the bare face is 1.95 eV. Made ten times faster both ways, it raises the growth a few cycles later from 0.14 to 0.48, the most of 34 tried that pile up no residue. Over the last 20 of 200 more cycles the mean growth is 0.48 with that haste, and 0.14 without. It makes a bare adatom, which real growth may not need."}}, "optB88-vdW": {"outcomes": {"50 to 125 °C": "no growth of Ir", "150 to 275 °C": "no growth of Ir, with solid C favoured", "300 to 625 °C": "self-limited growth, with solid C favoured", "650 °C": "self-limited growth"}, "°C": [100, 150, 200, 250, 300, 350, 400], "Ir in a cycle": [0, 0, 0, 0.041, 0.34, 0.97, 1.4], "Ir from the precursor alone, with no sink for its carbon": [0, 0, 0, 0.013, 0, 0, 0], "Ir from the precursor alone, if its residues can form solids, and its carbon graphite, with no barrier": [0, 0, 0, 0.013, 0, 0, 0], "C left in broken ligands by its first dose": [8.3, 8.3, 8.4, 9.4, 16, 19, 21], "at_275_°C_where_the_cycles_give_no_growth": {"left_on_each_nm2": {"I*": 4.1, "CCHCHC*": 2.8, "CCH2CH2CCCHCHC*": 0.44, "C*": 0.23}, "most_limiting_step": "CCH2CH2C* → 2 CH2C*, in the dose and purge of H2. Its barrier on the bare face is 1.48 eV. Made ten times faster both ways, it raises the growth a few cycles later from 0.13 to 0.33, the most of 35 tried that pile up no residue. Over the last 20 of 200 more cycles the mean growth is 0.32 with that haste, and 0.13 without."}}, "RPBE": {"outcomes": {"50 to 650 °C": "no growth of Ir"}, "°C": [100, 150, 200, 250, 300, 350, 400], "Ir in a cycle": [0, 0, 0, 0, 0, 0, 0], "Ir from the precursor alone, with no sink for its carbon": [0, 0, 0, 0, 0, 0, 0], "Ir from the precursor alone, if its residues can form solids, and its carbon graphite, with no barrier": [0, 0, 0, 0, 0, 0, 0], "C left in broken ligands by its first dose": [0, 0, 0, 0, 0, 0, 0], "at_400_°C_where_the_cycles_give_no_growth": {"left_on_each_nm2": {}, "most_limiting_step": "Ir(cod)(Cp)* → Ir(cyclo[CCHCHCHCH])(cod)* + H*, in the dose and purge of Ir(cod)Cp. Its barrier on the bare face is 0.04 eV. Made ten times faster both ways, it raises the growth a few cycles later from 7e-05 to 0.00024, the most of 32 tried that pile up no residue. Over the last 20 of 200 more cycles the mean growth is 0.00023 with that haste, and 7e-05 without."}}, "rev-vdW-DF2, if every adsorbate crowds every other": {"50 to 175 °C": "no growth of Ir", "200 to 350 °C": "no growth of Ir, with solid C favoured", "375 to 525 °C": "self-limited growth, with solid C favoured", "550 to 650 °C": "self-limited growth"}, "rev-vdW-DF2, if a metal atom can join or leave the film with one halogen, as at a kink": {"50 to 225 °C": "no growth of Ir", "250 to 325 °C": "no growth of Ir, with solid C favoured", "350 to 650 °C": "self-limited growth, with solid C favoured"}}, "one_simulated_cycle": {"about": "Cycle 19 of rev-vdW-DF2's simulation at 375 °C, on each nm². Only the largest amounts are given.", "doses": [{"dose": "Ir(cod)Cp", "gases_given_off_less_taken_up": {"H2(g)": 1.6, "Ir(cod)Cp(g)": -0.41}, "left_after_its_purge": {"CCHCHC*": 3.8, "I*": 3.6, "CCHCHCHC*": 0.43, "CCH2CH2CCCHCHC*": 0.1}}, {"dose": "HI", "gases_given_off_less_taken_up": {"HI(g)": -300000, "H2(g)": 150000, "I2(g)": 150000, "I(g)": 19, "C2H2(g)": 0.067}, "left_after_its_purge": {"I*": 6.6, "CCHCHC*": 3.9, "CCHCHCHC*": 0.3, "CCH2CH2CCCHCHC*": 0.083}}, {"dose": "H2", "gases_given_off_less_taken_up": {"H2(g)": -9.2, "CH4(g)": 4.3, "HI(g)": 3.0, "C2H4(g)": 0.42}, "left_after_its_purge": {"I*": 3.6, "CCHCHC*": 2.8, "C*": 1.3}}]}, "simulated_window_up_to_400_°C": {"rev-vdW-DF2": "none", "r²SCAN+rVV10": "325 to 400 °C", "optB88-vdW": "none", "RPBE": "none", "agreement": "The functionals disagree on whether there is one.", "rev-vdW-DF2, if every adsorbate crowds every other": "none", "rev-vdW-DF2, if a metal atom can join or leave the film with one halogen, as at a kink": "none", "what the precursor's own deposition leaves of each window if its carbon can also become graphite with no barrier": {"r²SCAN+rVV10": "325 to 400 °C"}, "self-limited growth, without the window's other conditions": {"rev-vdW-DF2": "350 to 400 °C", "r²SCAN+rVV10": "325 to 400 °C", "optB88-vdW": "300 to 400 °C", "RPBE": "none"}}}